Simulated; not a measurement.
{"formula": "Tl4Dy3BiS8", "space_group": "R-3m", "property": "refractive index and optical absorption", "method": {"name": "r²SCAN+rVV10 by independent particles, moved to HSE06's gap, without excitons, local fields, phonons or spin–orbit coupling", "program": "Our DFT code (and our DFT code for the ground state's spin–orbit coupling)", "known_error": "In our test on PbTe, whose gap spin–orbit coupling nearly closes, this method falsely made it a solar cell of 28% efficiency."}, "notes": ["The remaining notes are on the crystal's structure and ground state.", "Dy is calculated as trivalent, with its 4f electrons held in the core, so their moment and levels are left out. Its PAW file is pslibrary's, regenerated with an added f projector that was set by agreement with VASP.", "Without spin–orbit coupling, the gap in r²SCAN+rVV10 of a compound of Pb, Bi or Po can be far wider than the real one, as it is in PbTe and Bi₂Te₃.", "With spin–orbit coupling a gap in r²SCAN+rVV10 is usually too narrow, so it needn't be nearer the real one than the gap without."], "caution": "Some of these results are doubtful; see the notes after them.", "structure": {"cell": {"a": 8.03, "c": 22.299}, "sites": [["Tl", "3a", 0, 0, 0], ["Tl", "9e", 0.5, 0, 0], ["Dy", "9d", 0.5, 0, 0.5], ["Bi", "3b", 0, 0, 0.5], ["S", "6c", 0, 0, 0.2331], ["S", "18h", 0.163, 0.837, 0.0989]], "relaxed_in": "r²SCAN+rVV10", "starting_structure": "a calculated one from the Alexandria database"}, "values": {"refractive_index_at_long_wavelengths": 2.82, "electronic_permittivity": 7.94, "refractive_index_at_589_nm": 3.16, "refractive_index_at_589_nm_by_polarisation": {"across c": 3.14, "along c": 3.2}, "birefringence_at_long_wavelengths": 0.063, "birefringence_at_589_nm": 0.066, "abbe_number": null, "onset_of_direct_absorption_at_1_per_μm_eV": 2.33, "onset_above_band_gap_eV": 0.79, "onset_of_direct_absorption_at_10_per_μm_eV": 2.92, "direct_absorption_at_589_nm_per_μm": 0, "efficiency_of_an_ideal_solar_cell_0.5_μm_thick_by_direct_absorption_percent": 9.4}, "ground_state": {"method": "r²SCAN+rVV10", "program": "Our DFT code, and our DFT code for spin–orbit coupling", "energy_above_hull_meV_per_atom": 1, "magnetic_order_without_4f_moments": "none"}, "notes_on_the_results": {"notes": ["Spin–orbit coupling takes much of r²SCAN+rVV10's gap, so this spectrum, which lacks it, may be far from the real one.", "Every transition is moved up by 0.26 eV, which makes the least direct gap 2.28 eV, as in HSE06. The band gap in HSE06 is 1.54 eV, and without phonons nothing is absorbed between the two. The calculated cell is nearly 4 copies of a smaller one, whose bands it folds together, so the least direct gap here may be an indirect gap of that smaller cell.", "The transition across r²SCAN+rVV10's least direct gap, at Γ in this cell's folded zone, is allowed: its Kane energy 2|p|²/m is 2.58 eV, as a mean over polarisations (3.9 across c and 0.00 along c). That is summed over the 2 transitions within about 0.03 eV of the lowest.", "Some polarisation reaches 1 per μm at 2.31 eV, and at 2.46 eV all of them do, a spread of 0.15 eV. By axis, it is first reached at 2.31 eV across c and 2.46 eV along c.", "Up to 9 eV, the mean ε₂, smoothed by 0.1 eV, has a peak of 15 at 4.7 eV.", "The mean index rises by 0.3190 from 656 to 486 nm, for an Abbe number of 6.8, which doesn't count, since the crystal absorbs at or near those wavelengths.", "The mean indices, the absorption, its onsets and the efficiency are from n and k averaged over the three principal polarisations, whose permittivities are the eigenvalues of the complex tensor. The electronic permittivity is the mean of those eigenvalues in the static limit, and so needn't be the mean index squared.", "Sunlight (AM1.5G) offers 27.6 mA/cm² above the band gap of 1.54 eV, of which a film 500 nm thick on a mirror, with no reflection at its front, absorbs 8.5 by direct transitions. With only the radiative loss of a perfect absorber with that gap, a film's efficiency would be 9.4%.", "With Tl and Bi, spin–orbit coupling could lower the edge by anything from almost nothing to about 1.2 eV, and no value from this spectrum is corrected for that. If p, d or f levels of Tl and Bi form a band edge, spin–orbit coupling mixes them, which can shrink the spread between polarisations. The 4f electrons of Dy are held in the core, so every transition from or to them is missing, and the real crystal can absorb light below these onsets.", "Spin–orbit coupling, which is left out, may take much of so narrow a gap or invert it, which would make this spectrum's edge false.", "The onsets share the error of HSE06's gap. We have no test on a narrow gap among heavy atoms with 4f electrons in the core, and in our tests on 56 compounds of Tl, Pb or Bi, HSE06 without spin–orbit coupling missed the measured gap by 0.5 eV on average, and was usually too wide.", "The remaining notes are on the crystal's structure and ground state.", "The earlier builds can't add it with PAW files that hold 4f electrons in the core. The two runs' gaps are 0.55 eV with the coupling and 1.21 eV without it, and the gap that is given adds that change to the ground state's own."]}, "run_times": {"this_property": ["Our DFT code, HSE06 single point (16 atoms, 50 k-points): 82 s on 16 vCPUs (Intel Xeon).", "Our DFT code, r²SCAN+rVV10 single point with independent-particle optics (16 atoms, 50 k-points, 164 bands, k·p interpolation between the k-points): 1.9 min on 4 vCPUs (Intel Xeon).", "Our DFT code, r²SCAN+rVV10 single point with independent-particle optics (16 atoms, 50 k-points, 1 k-point for the optics, 44 empty bands): 58 s on 4 vCPUs (Intel Xeon).", "Together these used 33 vCPU-minutes."]}}